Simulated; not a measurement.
{"material": "amorphous Sn₄₀Ga₃₆Zn₂₄ oxide", "family": "amorphous oxide semiconductors", "design": {"base": "Sn", "second": "Ga", "second_percent": 36, "third": "Zn", "third_percent": 24, "fourth": null, "fourth_percent": 0}, "nominal_atomic_percent": {"Ga": 13.95, "O": 61.24, "Sn": 15.5, "Zn": 9.3}, "method": "One cell of this glass, which learned potentials quenched from the melt and DFT then relaxed. One cell's values scatter about the glass's. Springs kept the hot anions from pairing. So fast a quench leaves more disorder than a real glass has, and the composition may really crystallise or unmix. VASP then calculated the cells in r²SCAN+rVV10 at one k-point, without spin. A cell counts as relaxed if no force is over 0.15 eV/Å. A learned potential proposes how the ions follow a strain or a field, and directions in which it slides are pinned. That can leave one cell's modulus a fifth too high. The moduli are Voigt's averages, an upper bound. Neighbours are counted within 1.32 times the cation's usual distance to its three nearest anions, and their means are over the cations. The mean bond length averages each kind of bond's median. The formation energy is from the elements' crystals and molecules, whose runs had their own cutoff and k-meshes, with no correction. The electrons' responses are plain r²SCAN's. ε∞ is from our DFT code, by perturbation theory on a 3×3×3 mesh, with the cells as VASP had relaxed them. The ions' part of κ is VASP's, with Born charges from a finite field at one k-point. The spectrum is VASP's, of independent electrons on a 3×3×3 mesh, with the empty bands raised by HSE06's shift. Tauc's line is fitted where α is 30,000 to 200,000 per cm, and no gap is given where it ends well below the cells' lowest transitions. The index is at 633 nm, from our DFT code's ε∞, with that spectrum's dispersion.", "check_against_measurements": {"summary": "Against measurements on dense films and bulk glasses of oxides and oxynitrides, this method's mean error, and its root-mean-square error in a change, were: density 1% low and 5% (45 cases); Young's modulus 18% low and 21% (29 cases); index 1% high and 3% (34 cases); dielectric constant κ 3% low and 37% (76 cases); Tauc gap 13% low and 23% (31 cases, and 1 with no value). Over amorphous materials of all sorts, they were 1% high and 2% for 50 bond lengths, and 1% high and 13% for 53 coordination numbers. No formation energy or thermal conductivity was compared. Those cases had ε∞ from VASP's finite field at one k-point, so the index and κ with our DFT code's ε∞ haven't been compared with measurements.", "properties": {"density": {"bar": "met", "least_change_taken_as_resolved": "12%"}, "Young's modulus": {"bar": "missed, with an error in a change of 21% (23% among films), against a bar of 11% and 64% for predicting no change", "least_change_taken_as_resolved": "26%"}, "refractive index": {"bar": "missed, with an error in a change of 4.1% among films, against a bar of 3.5% and 19% for predicting no change", "least_change_taken_as_resolved": "7%"}, "dielectric constant κ": {"bar": "missed, with an error in a change of 37% (45% among films), against a bar of 15% and 90% for predicting no change", "least_change_taken_as_resolved": "57%"}, "mean bond length": {"bar": "missed, with an error in a change of 2.7% among films, against a bar of 2% and 22% for predicting no change", "least_change_taken_as_resolved": "4%"}, "mean coordination number": {"bar": "missed, with an error in a change of 13% (15% among films), against a bar of 10% and 69% for predicting no change", "least_change_taken_as_resolved": "17%"}}}, "atoms_in_the_cell": {"Ga": 14, "O": 60, "Sn": 15, "Zn": 9}, "density_g_per_cm3": 6.064, "youngs_modulus_gpa": 137.4, "mean_coordination": 5.237, "mean_bond_length_angstrom": 2.009, "formation_energy_ev_per_atom": -1.83, "static_dielectric_constant": 14.149, "refractive_index": 2.046, "tauc_gap_ev": 2.678, "bulk_modulus_gpa": 125.561, "shear_modulus_gpa": 52.139, "electronic_dielectric_constant": 4.023, "hse06_gap_between_levels_at_gamma_ev": 2.526, "failures": [], "structure_from_the_learned_potential": {"cubic_cell_side_angstrom": 10.58, "positions_angstrom": {"Ga": [[2.351, 5.391, 6.117], [5.572, 0.709, 5.574], [1.752, 4.911, 2.55], [5.015, 0.466, 9.986], [5.857, 1.297, 2.589], [4.698, 6.006, 1.286], [9.0, 7.774, 5.729], [2.287, 9.799, 9.583], [9.451, 6.802, 2.499], [10.399, 1.843, 9.139], [7.925, 0.284, 8.19], [4.694, 8.269, 6.436], [9.683, 8.905, 9.375], [4.503, 4.278, 3.861]], "O": [[6.844, 0.784, 9.631], [5.142, 7.653, 2.23], [5.991, 4.658, 1.26], [4.764, 1.756, 0.782], [7.176, 10.243, 1.756], [1.569, 5.937, 4.376], [3.572, 5.36, 2.634], [9.596, 0.5, 2.087], [0.971, 9.799, 8.208], [2.167, 3.361, 1.001], [0.504, 4.846, 9.644], [7.793, 8.756, 4.785], [4.063, 4.749, 5.601], [7.795, 7.588, 2.161], [10.455, 7.311, 8.815], [9.376, 4.065, 6.713], [2.933, 4.879, 7.922], [1.45, 0.929, 2.993], [0.175, 8.567, 5.784], [9.397, 0.771, 5.03], [5.682, 6.879, 10.371], [8.622, 3.489, 4.33], [0.602, 6.207, 1.734], [9.434, 1.503, 7.542], [1.563, 0.793, 5.912], [0.182, 8.765, 0.331], [3.134, 2.907, 3.503], [4.355, 1.994, 6.247], [0.53, 3.697, 3.352], [8.832, 5.047, 1.969], [8.313, 5.386, 9.409], [6.659, 3.738, 6.473], [5.718, 7.231, 5.454], [7.852, 8.389, 9.809], [2.071, 0.172, 0.594], [7.277, 2.305, 1.697], [6.755, 0.659, 4.141], [1.342, 3.665, 5.869], [2.155, 8.715, 2.72], [3.425, 5.536, 10.433], [3.694, 0.103, 8.775], [10.07, 8.683, 3.121], [5.52, 5.503, 8.073], [9.311, 6.385, 4.403], [1.536, 2.175, 8.847], [5.725, 2.942, 3.538], [9.322, 2.648, 10.369], [4.362, 3.016, 9.088], [3.081, 7.289, 6.899], [9.417, 0.202, 9.712], [2.543, 7.944, 9.613], [6.304, 5.375, 3.889], [8.908, 9.425, 7.521], [6.982, 1.036, 6.786], [8.209, 6.641, 7.018], [4.241, 0.412, 2.891], [4.887, 9.516, 0.394], [4.368, 9.964, 5.931], [5.42, 8.101, 8.158], [0.556, 6.002, 6.666]], "Sn": [[8.321, 1.057, 0.614], [10.342, 4.742, 4.97], [4.772, 3.718, 7.23], [7.0, 6.812, 8.75], [9.829, 5.494, 8.101], [6.541, 8.456, 0.849], [8.464, 10.15, 3.559], [7.313, 4.056, 2.79], [3.965, 6.704, 8.827], [10.468, 10.469, 6.541], [0.709, 9.867, 1.927], [2.963, 1.663, 1.825], [2.352, 3.845, 9.617], [8.221, 2.486, 6.011], [1.548, 2.244, 4.499]], "Zn": [[6.629, 5.592, 5.868], [3.137, 0.686, 7.044], [1.248, 7.857, 7.439], [6.481, 7.372, 3.708], [3.927, 9.193, 2.243], [9.508, 4.501, 0.314], [1.192, 7.82, 4.111], [1.057, 6.968, 10.569], [5.423, 3.459, 0.007]]}}, "structure_relaxed_by_dft": {"cubic_cell_side_angstrom": 10.564, "positions_angstrom": {"Ga": [[2.348, 5.392, 6.109], [5.545, 0.729, 5.525], [1.748, 4.889, 2.54], [4.991, 0.49, 9.956], [5.856, 1.287, 2.552], [4.694, 6.001, 1.288], [8.973, 7.785, 5.749], [2.258, 9.784, 9.585], [9.435, 6.795, 2.504], [10.392, 1.843, 9.108], [7.899, 0.263, 8.164], [4.685, 8.267, 6.42], [9.68, 8.889, 9.355], [4.5, 4.277, 3.863]], "O": [[6.825, 0.806, 9.604], [5.142, 7.651, 2.234], [5.994, 4.66, 1.253], [4.756, 1.764, 0.797], [7.157, 10.249, 1.738], [1.561, 5.916, 4.362], [3.566, 5.352, 2.629], [9.585, 0.504, 2.064], [0.939, 9.778, 8.207], [2.16, 3.352, 1.012], [0.498, 4.788, 9.616], [7.773, 8.756, 4.773], [4.06, 4.749, 5.601], [7.792, 7.602, 2.143], [10.443, 7.277, 8.823], [9.363, 4.045, 6.709], [2.929, 4.858, 7.918], [1.445, 0.914, 3.012], [0.188, 8.554, 5.773], [9.405, 0.778, 5.002], [5.672, 6.876, 10.358], [8.598, 3.48, 4.325], [0.595, 6.189, 1.72], [9.415, 1.49, 7.517], [1.563, 0.787, 5.914], [0.237, 8.787, 0.312], [3.115, 2.906, 3.516], [4.331, 2.009, 6.225], [0.509, 3.68, 3.353], [8.82, 5.042, 1.98], [8.296, 5.372, 9.41], [6.655, 3.729, 6.483], [5.718, 7.218, 5.454], [7.841, 8.386, 9.785], [2.074, 0.195, 0.608], [7.266, 2.323, 1.661], [6.769, 0.672, 4.116], [1.331, 3.657, 5.874], [2.15, 8.688, 2.72], [3.409, 5.524, 10.421], [3.673, 0.086, 8.755], [10.054, 8.679, 3.115], [5.513, 5.482, 8.088], [9.289, 6.386, 4.412], [1.561, 2.148, 8.838], [5.714, 2.925, 3.534], [9.313, 2.648, 10.342], [4.378, 2.977, 9.079], [3.074, 7.27, 6.886], [9.389, 0.197, 9.677], [2.544, 7.927, 9.592], [6.292, 5.371, 3.877], [8.887, 9.383, 7.477], [6.96, 1.024, 6.755], [8.193, 6.619, 7.019], [4.24, 0.408, 2.912], [4.874, 9.52, 0.394], [4.348, 9.96, 5.908], [5.413, 8.093, 8.147], [0.548, 5.998, 6.657]], "Sn": [[8.311, 1.066, 0.596], [10.317, 4.738, 4.965], [4.767, 3.713, 7.226], [6.991, 6.797, 8.742], [9.816, 5.466, 8.098], [6.524, 8.459, 0.842], [8.458, 10.141, 3.543], [7.3, 4.045, 2.783], [3.961, 6.691, 8.813], [10.455, 10.449, 6.52], [0.715, 9.86, 1.936], [2.963, 1.662, 1.847], [2.359, 3.827, 9.611], [8.202, 2.479, 6.004], [1.525, 2.236, 4.505]], "Zn": [[6.635, 5.578, 5.847], [3.132, 0.692, 7.04], [1.246, 7.838, 7.437], [6.482, 7.375, 3.708], [3.917, 9.178, 2.249], [9.498, 4.494, 0.327], [1.188, 7.802, 4.116], [1.075, 6.962, 0.001], [5.454, 3.448, 0.001]]}}, "run_times": ["r²SCAN response to a field in our DFT code, 4 runs (98 to 103 atoms): 27 to 35 s each on one H100."]}